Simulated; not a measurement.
{"formula": "NaLi2CuF6", "space_group": "R3", "property": "magnetic ground state among collinear orders", "method": {"name": "r²SCAN", "program": "dft", "known_error": "On insulators without a U in our tests, it told rightly whether a magnet has a net moment or is an antiferromagnet in 124 of 135, missed measured ordered moments by 0.4 μB on average, and gave an order to 9 of 22 that really have none. Its competing phases and elements may have used any of our builds. Put on one zero, their energies agreed within 0.13 meV per atom in nine of ten, but about one magnetic run in fifty ended in another state."}, "notes": ["The moments are spins alone, and a site's is that within a sphere whose radius is about 0.4 of its atom's shortest bond.", "A label such as F1 counts that element's sites, in the structure's order."], "caution": "Some of these results are doubtful; see the notes after them.", "structure": {"cell": {"a": 5.096, "c": 14.07}, "sites": [["Na", "3a", 0, 0, 0], ["Li", "3a", 0, 0, 0.2031], ["Li", "3a", 0, 0, 0.7177], ["Cu", "3a", 0, 0, 0.5138], ["F", "9b", 0.0182, 0.3464, 0.1097], ["F", "9b", 0.0628, 0.7015, 0.2641]], "relaxed_in": "r²SCAN", "starting_structure": "a calculated one from the Alexandria database"}, "values": {"magnetic_order": "ferromagnetic", "kind_of_order_is_decided_in_this_method": true, "net_moment_μB_per_formula_unit": 2.0, "magnetisation_T": 0.22, "site_moments_μB": {"Cu": 1.22, "F1": 0.12, "F2": 0.14}, "list_of_orders": [{"order": "parallel spins", "energy_meV_per_magnetic_atom": 0}, {"order": "spins opposed in none of the Cu–Cu pairs at 5.10 Å and all at 5.54 Å", "energy_meV_per_magnetic_atom": 0.6}, {"order": "spins opposed in 2/3 of the Cu–Cu pairs at 5.10 Å and 1/3 at 5.54 Å", "energy_meV_per_magnetic_atom": 0.6}, {"order": "spins opposed in 2/3 of the Cu–Cu pairs at 5.10 Å and 2/3 at 5.54 Å", "energy_meV_per_magnetic_atom": 0.8}]}, "ground_state": {"method": "r²SCAN", "program": "dft", "energy_above_hull_meV_per_atom": 13}, "notes_on_the_results": {"notes": ["By their coarse meshes of k-points, the list's energies can be several meV off.", "The lowest orders that were compared lie within 1 meV per magnetic atom of each other, so in this method the crystal would order only below about 10 K, if at all, unless other pairs of spins couple more strongly.", "This is the lowest state found from five collinear starts. The list's distances and energies, per Cu, are from rougher runs with fewer k-points, on the structure relaxed from parallel spins. With the full k-points, and relaxed only where that promised a gain, the best other state lies 0.6 meV per Cu higher. The list leaves out the state without moments, which lies at +1231.", "Without a U, the gap in r²SCAN of a compound with moments on an open d shell can be several times too narrow."]}}